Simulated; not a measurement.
{"formula": "CsPSeS2", "space_group": "Immm", "property": "spin–orbit splittings at the band edges", "method": {"name": "r²SCAN with spin–orbit coupling", "program": "dft", "known_error": "In our tests on 11 semiconductors with no atom heavier than tellurium, r²SCAN's split-off energies were typically 5% under the measured ones (in Carrier and Wei, arXiv:cond-mat/0403409), while its gaps are usually too narrow, and its spin splittings have had only one test against measurement (Sakano et al., arXiv:1205.3005)."}, "notes": ["The bands, and so the gap, were made self-consistent with spin–orbit coupling, with no atom moved.", "The crystal has an inversion, which with time reversal keeps every level twofold, so no band's spins are split.", "Coordinates of k are in the reciprocal axes of the conventional cell.", "The remaining notes are on the crystal's structure and ground state.", "The gap in r²SCAN+rVV10 is typically 20 to 30% too narrow, by our tests."], "values": {"r²SCAN_gap_without_the_coupling_eV": 1.78, "r²SCAN_gap_with_the_coupling_eV": 1.78, "valence_top_at": "Γ", "conduction_bottom_at": "zone-boundary point k = (0, 0.5, 0.5)", "valence_spin_splitting_meV": 0, "valence_spin_splitting_coefficient_α_eV_Å": 0, "conduction_spin_splitting_meV": 0, "conduction_spin_splitting_coefficient_α_eV_Å": 0}, "structure": {"cell": {"a": 7.272, "b": 8.601, "c": 9.633}, "sites": [["Cs", "4g", 0, 0.2681, 0], ["P", "4i", 0, 0, 0.3364], ["Se", "4h", 0, 0.1964, 0.5], ["S", "8m", 0.2339, 0, 0.2314]], "relaxed_in": "r²SCAN+rVV10", "starting_structure": "a calculated one, made by putting other elements into a structure from the Materials Project or the Crystallography Open Database and relaxing it with the learned potential PET-OMat"}, "ground_state": {"method": "r²SCAN+rVV10", "program": "dft", "energy_above_hull_meV_per_atom": 5, "magnetic_order": "none"}, "notes_on_the_results": {"notes": ["Without the coupling, neither edge is a threefold level that lies clear of the other bands, so no split-off energy is given."]}, "run_times": {"this_property": ["r²SCAN single point, 2 runs (10 atoms): 6 s (32 k-points) and 25 s (5×5×5 k-mesh) on 4 vCPUs (Intel Xeon).", "r²SCAN single point with band energies, 2 runs (10 atoms, 32 k-points): 9 s (bands at 17 k-points) and 18 s (bands at 53 k-points) on 4 vCPUs (Intel Xeon).", "r²SCAN+SOC single point with band energies (10 atoms, 32 k-points, with a search for the band edges over many further k-points): 11 s on 16 vCPUs (Intel Xeon).", "Together these used 6.8 vCPU-minutes."]}}